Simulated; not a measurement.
{"formula": "Ag2SeO4", "space_group": "Fddd", "property": "orbital make-up of the electronic states", "method": {"name": "r²SCAN, with Löwdin's projections of the states", "program": "our DFT code", "known_error": "In our tests on 61 crystals, our DFT code and VASP agreed within 0.05 eV on a centre and 1 point on a share nine times in ten, but another choice of orbitals often changes a share by 10 to 60% of itself, and typically moves a centre by 0.1 eV, or by 0.3 for an early metal's d and 0.7 for a metal's p."}, "notes": ["Our DFT code projects the states on free atoms' orbitals, made orthogonal by Löwdin's method, and our own script averages over energy, so counts and shares are approximate.", "A shell's centre is the mean energy of the middle 80% of its filled states, over all its element's atoms, and its marks are the means around their 10% and 90% points. Its count includes its share of the bonds, so a formally empty shell has one too.", "What a shell has below the lowest energy that is counted, as in the 2s bands of N, O and F, is left out, so its count can be short.", "Energies are from the valence-band top, and states are counted down to −12 eV. A shell may have gaps between its marks, so its centre is a mean and needn't be a level. Weight in a distant band can pull a mark far out, and the centre too.", "The shares of the highest filled and the lowest empty state are means over any states that are degenerate with them. Those within 0.3 eV can differ, since a flatter band nearby can outweigh that state.", "These states are calculated without spin–orbit coupling, which would split Se 4p.", "The remaining notes are on the crystal's structure and ground state.", "r²SCAN puts Cu's and Ag's filled d levels too high, so such a compound's gap is typically 0.8 to 1.5 eV too narrow, and can close."], "caution": "Some of these results are doubtful; see the notes after them.", "values": {"filled_shells": {"Ag 4d": {"electrons_per_atom": 9.9, "centre_eV": -1.6, "lower_mark_eV": -3.4, "upper_mark_eV": -0.6}, "Se 4p": {"electrons_per_atom": 1.4, "centre_eV": -6.85, "lower_mark_eV": -7.3, "upper_mark_eV": -4.1}, "O 2p": {"electrons_per_atom": 4.9, "centre_eV": -3.93, "lower_mark_eV": -7.3, "upper_mark_eV": -1.2}}, "shares_within_0.3_eV_of_the_valence_band_top_percent": {"Ag 4d": 62, "O 2p": 35, "Se 4p": 1, "the rest": 2}, "shares_within_0.3_eV_of_the_conduction_band_bottom_percent": {"O 2p": 11, "Ag 4d": 3, "the rest": 85}, "shares_of_the_highest_filled_state_percent": {"Ag 4d": 61, "O 2p": 38, "the rest": 1}, "shares_of_the_lowest_empty_state_percent": {"O 2p": 8, "Ag 4d": 4, "the rest": 88}}, "structure": {"origin_choice": 2, "cell": {"a": 5.818, "b": 11.062, "c": 12.825}, "sites": [["Ag", "16f", 0.125, 0.427, 0.125], ["Se", "8a", 0.125, 0.125, 0.125], ["O", "32h", 0.0347, 0.2856, 0.4492]], "relaxed_in": "r²SCAN", "starting_structure": "a calculated one from the Materials Project"}, "ground_state": {"method": "r²SCAN", "program": "our DFT code", "energy_above_hull_meV_per_atom": 0, "magnetic_order": "none"}, "notes_on_the_results": {"notes": ["The rest of the states lies in shells that aren't named, such as most elements' outer s, or in no orbital, as between the atoms. At the conduction-band bottom it is so large that the named shells are a poor description. Most metals' empty p shells aren't projected on, so their neighbours' counts and shares take in part of that weight.", "The remaining notes are on the crystal's structure and ground state.", "The crystal's relaxation began in space group P-1 with 14 atoms in the primitive cell, and ended within 0.03 Å of the higher symmetry of space group Fddd."]}, "run_times": {"this_property": ["Our DFT code, r²SCAN single point with density of states (14 atoms, 180 k-points, 1,080-point k-mesh for the density of states): 54 s on 16 vCPUs (AMD EPYC)."]}}